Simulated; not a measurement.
{"formula": "C4H4CdN10", "space_group": "Pbcn", "property": "electric field gradients and quadrupole couplings", "method": {"name": "r²SCAN+rVV10", "program": "dft", "known_error": "In our tests on 74 crystals, 83 quadrupole couplings of various elements lay typically 10% from the measured ones, and within 25% four times in five, though small ones can be far off."}, "notes": ["The gradients are for atoms at rest. Vzz is the tensor's principal value of largest size. A coupling is the size of eQVzz/h, for the isotope's tabulated quadrupole moment Q (Stone, IAEA, INDC(NDS)-0833, 2021). A site's number counts its element's sites in the structure's order.", "Our tests had no ²H, and no ¹⁴N in a molecule. Where water or a CH₃, NH₃ or NH₄ group turns, a measured coupling is an average, and can be far smaller.", "The remaining notes are on the crystal's structure and ground state.", "The gap in r²SCAN+rVV10 is typically 20 to 30% too narrow, by our tests."], "structure": {"cell": {"a": 7.619, "b": 11.062, "c": 9.328}, "sites": [["Cd", "4c", 0, 0.138, 0.25], ["C", "8d", 0.1346, 0.0946, 0.5992], ["C", "8d", 0.2125, 0.3927, 0.2852], ["N", "8d", 0.0269, 0.0549, 0.4927], ["N", "8d", 0.1219, 0.4149, 0.407], ["N", "8d", 0.1931, 0.027, 0.7111], ["N", "8d", 0.1903, 0.2092, 0.6018], ["N", "8d", 0.2116, 0.2819, 0.2214], ["H", "8d", 0.126, 0.3459, 0.4808], ["H", "8d", 0.1427, 0.4973, 0.4501]], "relaxed_in": "r²SCAN+rVV10", "starting_structure": "a measured one from the Crystallography Open Database"}, "values": {"sites": {"Cd": {"Vzz_1e21_V_per_m2": 10.9, "asymmetry": 0.07}, "C1": {"Vzz_1e21_V_per_m2": -0.66, "asymmetry": 0.15}, "C2": {"Vzz_1e21_V_per_m2": 1.71, "asymmetry": 0.24}, "N1": {"Vzz_1e21_V_per_m2": -7.89, "asymmetry": 0.27, "Vzz_axis": "at 65° to its shortest bond (to N)", "isotope": "14N", "quadrupole_coupling_size_MHz": 3.9, "highest_NQR_line_MHz": 3.18}, "N2": {"Vzz_1e21_V_per_m2": -8.09, "asymmetry": 0.37, "Vzz_axis": "at 75° to the line to its nearest atom, an H", "isotope": "14N", "quadrupole_coupling_size_MHz": 4.0, "highest_NQR_line_MHz": 3.37}, "N3": {"Vzz_1e21_V_per_m2": 4.98, "asymmetry": 0.78, "Vzz_axis": "at 39° to its shortest bond (to C)", "isotope": "14N", "quadrupole_coupling_size_MHz": 2.46, "highest_NQR_line_MHz": 2.33}, "N4": {"Vzz_1e21_V_per_m2": -8.28, "asymmetry": 0.46, "Vzz_axis": "at 40° to its shortest bond (to C)", "isotope": "14N", "quadrupole_coupling_size_MHz": 4.09, "highest_NQR_line_MHz": 3.55}, "N5": {"Vzz_1e21_V_per_m2": 6.65, "asymmetry": 0.55, "Vzz_axis": "at 24° to its shortest bond (to N)", "isotope": "14N", "quadrupole_coupling_size_MHz": 3.29, "highest_NQR_line_MHz": 2.92}, "H1": {"Vzz_1e21_V_per_m2": 2.9, "asymmetry": 0.2, "isotope": "2H", "quadrupole_coupling_size_MHz": 0.2, "highest_NQR_line_MHz": 0.16}, "H2": {"Vzz_1e21_V_per_m2": 3.72, "asymmetry": 0.14, "isotope": "2H", "quadrupole_coupling_size_MHz": 0.257, "highest_NQR_line_MHz": 0.202}}}, "ground_state": {"method": "r²SCAN+rVV10", "program": "dft", "energy_above_hull_meV_per_atom": 155, "magnetic_order": "none"}, "notes_on_the_results": {"notes": ["By Löwdin's projections, N1's p orbital along the axis of Vzz holds 1.55 electrons, and the two across it 1.13 each on average; N2's p orbital along the axis of Vzz holds 1.69 electrons, and the two across it 1.28 each on average; N4's p orbital along the axis of Vzz holds 1.52 electrons, and the two across it 1.12 each on average. These counts move charge from anions to cations, so they compare only between sites with like neighbours, and to about 0.03 electron. In our tests such counts followed large changes of a gradient, but not always those of about 10%."]}, "run_times": {"this_property": ["r²SCAN+rVV10 single point with electric field gradients (76 atoms, 54 k-points): 27 s on 16 vCPUs (AMD EPYC).", "r²SCAN+rVV10 single point (76 atoms, 54 k-points): 44 s on 16 vCPUs (AMD EPYC).", "Together these used 19 vCPU-minutes."]}}